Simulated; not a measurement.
{"formula": "MgAu3", "space_group": "I4/mmm", "property": "optical response and colour of a metal", "method": {"name": "r²SCAN", "program": "dft", "known_error": "In our tests on 21 metals, its reflectance near 633 nm missed the measured one by 4 percentage points in the median, but by 19 to 28 in copper, TiN and AuAl₂, and in an earlier test by 38 in VN."}, "notes": ["The spectrum is that of independent particles, without local fields or spin–orbit coupling. The free electrons' damping isn't calculated, but taken as 0.1 eV. The transitions between bands are smeared by 0.1 eV, and their lifetimes, which would smooth peaks and dips, are left out.", "A reflectance is a flat surface's at normal incidence, and the colour is that of its mirror reflection in daylight. They and ε are means over polarisations. The film is free-standing and has that mean ε, and the sunlight is AM1.5G. The sphere is far smaller than the wavelength, and a value for a range is a mean over photon energy.", "r²SCAN puts the filled d bands of Au too high, so any transitions from them begin too low, in a true metal by some tenths of an eV.", "The lowest plasmon is taken as the first energy at which ε₁ rises through zero with an ε₂ under 2, or under 5 if that zero is sharp."], "values": {"unscreened_plasma_energy_of_free_electrons_eV": 6.83, "least_unscreened_plasma_energy_over_polarisations_eV": 5.66, "polarisation_of_plasmon_and_onset": "across c", "lowest_plasmon_eV": null, "interband_onset_eV": null, "reflectance_percent": {"450 nm": 56, "550 nm": 67, "633 nm": 78, "650 nm": 79}, "permittivity_at_633_nm": {"ε1": -14, "ε2": 8.7}, "interband_ε2": {"0.5 eV": 105, "0.75 eV": 103, "1 eV": 35, "1.25 eV": 16, "1.5 eV": 11, "2 eV": 7.9, "3 eV": 7.7, "5 eV": 4.3}, "plasmonic_quality_−ε1/ε2_at_633_nm": 1.7, "colour_CIELAB": {"L*": 86, "a*": 4, "b*": 10, "C*": 11}, "sunlight_absorbed_by_an_opaque_piece_percent": 22, "daylight_through_a_10_nm_film_percent": 38, "width_of_hyperbolic_range_eV": 0.0, "absorption_of_a_small_sphere_in_water_um2_per_um3": {"400 to 700 nm": 24, "700 to 1350 nm": 1.9}, "mean_interband_ε2_from_800_to_2500_nm": 51}, "structure": {"cell": {"a": 4.09, "c": 16.51}, "sites": [["Mg", "4e", 0, 0, 0.1276], ["Au", "4c", 0, 0.5, 0], ["Au", "4d", 0, 0.5, 0.25], ["Au", "4e", 0, 0, 0.377]], "relaxed_in": "r²SCAN", "starting_structure": "a calculated one from the Open Quantum Materials Database"}, "ground_state": {"method": "r²SCAN", "program": "dft", "energy_above_hull_meV_per_atom": 5, "magnetic_order": "none"}, "notes_on_the_results": {"notes": ["The free electrons' plasma energy is 6.83 eV (7.3 across c and 5.7 along c). The plasmon is given for light polarised across c, where the crystal conducts best. That polarisation's ε₁ first rises through zero at 6.27 eV, but with an ε₂ of 3.6 that is too damped to count as a plasmon. With such a loss a zero counts only if its width is under a fifth of its energy, and this one's width is more than that energy. That polarisation has no plasmon up to 23 eV.", "Up to 8 eV, the mean ε₂ of the transitions between bands has a local peak of 113 at 0.6 eV. For light polarised across c, the ε₂ of the transitions between bands is already over 1 at 0.3 eV, the lowest energy that is looked at, so no onset is given.", "The absorption of a small sphere of it in water has no strong, clear peak between 0.5 and 5 eV, but rises to 96 μm² per μm³ by 5 eV. The sphere's plasmon needs ε₁ near −3.5 and a small ε₂.", "From 6.28 eV to 7.68 eV, ε₁ is negative for one polarisation and positive for another. But to count as hyperbolic it has to be larger in size than ε₂ in both, and no such range is 0.05 eV wide. Within that stretch it comes nearest at 7.52 eV, where ε is 0.12 + 3.1i across c and −0.12 + 2.9i along c.", "The remaining notes are on the crystal's structure and ground state.", "The crystal lies 5 meV per atom above another structure of this formula, one from the Materials Project in space group Cmcm."]}, "run_times": {"this_property": ["r²SCAN single point with independent-particle optics (8 atoms, 512 k-points, 112 bands, k·p interpolation between the k-points): 95 s on 4 vCPUs (Intel Xeon)."]}}